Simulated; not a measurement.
{"formula": "Sc4RhCu3", "space_group": "Pmmm", "property": "orbital make-up of the electronic states", "method": {"name": "r²SCAN, with Löwdin's projections of the states", "program": "our DFT code", "known_error": "In our tests on 61 crystals, our DFT code and VASP agreed within 0.05 eV on a centre and 1 point on a share nine times in ten, but another choice of orbitals often changes a share by 10 to 60% of itself, and typically moves a centre by 0.1 eV, or by 0.3 for an early metal's d and 0.7 for a metal's p."}, "notes": ["Our DFT code projects the states on free atoms' orbitals, made orthogonal by Löwdin's method, and our own script averages over energy, so counts and shares are approximate.", "A shell's centre is the mean energy of the middle 80% of its filled states, over all its element's atoms, and its marks are the means around their 10% and 90% points. Its count includes its share of the bonds, so a formally empty shell has one too.", "Energies are from the Fermi level, and states are counted down to −12 eV, or −17 for Sc 3d. A shell may have gaps between its marks, so its centre is a mean and needn't be a level. Weight in a distant band can pull a mark far out, and the centre too.", "Densities of states are of both spins, and are converged to about 5%, except beside narrow peaks and in dips. Those at the Fermi level are averaged over about 0.1 eV, so beside a steep edge they take in its tail.", "The rest of the states lies in shells that aren't named, such as most elements' outer s, or in no orbital, as between the atoms. Most metals' empty p shells aren't projected on, so their neighbours' counts and shares take in part of that weight.", "The d shell of Sc is wide enough to take in part of the neighbours' states, so its weight in the filled states and at the Fermi level can be too high."], "structure": {"cell": {"a": 3.218, "b": 4.575, "c": 9.163}, "sites": [["Sc", "1a", 0, 0, 0], ["Sc", "1c", 0, 0, 0.5], ["Sc", "2r", 0, 0.5, 0.2476], ["Rh", "1f", 0.5, 0.5, 0], ["Cu", "1h", 0.5, 0.5, 0.5], ["Cu", "2s", 0.5, 0, 0.2499]], "relaxed_in": "r²SCAN", "starting_structure": "a calculated one from the Alexandria database"}, "values": {"filled_shells": {"Sc 3d": {"electrons_per_atom": 1.9, "centre_eV": -2.1, "lower_mark_eV": -4.1, "upper_mark_eV": -0.3}, "Rh 4d": {"electrons_per_atom": 8.4, "centre_eV": -2.87, "lower_mark_eV": -4.0, "upper_mark_eV": -1.9}, "Cu 3d": {"electrons_per_atom": 9.7, "centre_eV": -3.39, "lower_mark_eV": -3.9, "upper_mark_eV": -2.7}}, "states_at_the_fermi_level_per_eV_per_atom": 0.69, "mean_states_per_eV_per_atom_in_ranges_from_the_fermi_level": {"−1.5 to 0 eV": 0.52, "−0.3 to 0 eV": 0.63, "0 to 0.3 eV": 0.68, "0 to 1.5 eV": 0.83}, "shares_at_the_fermi_level_percent": {"Sc 3d": 56, "Rh 4d": 8, "Cu 3d": 7, "the rest": 29}, "states_at_the_fermi_level_per_eV_per_atom_of_its_element": {"Sc 3d": 0.77, "Rh 4d": 0.42, "Cu 3d": 0.13}}, "ground_state": {"method": "r²SCAN", "program": "our DFT code", "energy_above_hull_meV_per_atom": 8, "magnetic_order": "none"}, "notes_on_the_results": {"notes": ["Within 1.5 eV of the Fermi level the density of states, per eV and atom and averaged over about 0.1 eV, is highest (1.42) at the upper end of that range. Within 1.5 eV of the Fermi level it is lowest (0.33) at −1.30 eV."]}, "run_times": {"this_property": ["Our DFT code, r²SCAN single point with density of states (8 atoms, 352 k-points, 1,960-point k-mesh for the density of states): 24 s on 16 vCPUs (AMD EPYC)."]}}